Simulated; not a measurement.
{"formula": "TlCr3S5", "space_group": "C2/m", "property": "relaxed structure and formation energy", "method": {"name": "r²SCAN", "program": "our DFT code", "known_error": "On compounds other than oxides and halides in our tests, it missed measured formation enthalpies by 0.06 eV per atom and volumes by 1.6% on average. Its competing phases and elements may have used any of our builds. Put on one zero, their energies agreed within 0.13 meV per atom in nine of ten, but about one magnetic run in fifty ended in another state."}, "notes": ["A learned potential took the relaxation's first steps, and DFT finished it. No distortion of lower symmetry was looked for, except any that an order of spins or orbitals brings, so the crystal may be unstable against one.", "The values with spin–orbit coupling rest on a further run, with no atom moved and the spins started along c. All the others leave it out. In our tests on six compounds, our DFT code and VASP differed by 0.01 eV per atom on average in the coupling's effect on the formation energy.", "The hull is built from a list of measured and predicted phases of these elements, in the same method. Most of those were relaxed by a learned potential and then loosely by DFT, which in a few left the potential's cell as it was.", "In our tests the cohesive energies of 22 transition metals missed by 0.4 eV per atom on average, and a compound carries its elements' errors in proportion.", "Without spin–orbit coupling, which lowers free atoms of Tl, Pb, Bi and Po, the cohesive energy is too high.", "A label such as Cr1 counts that element's sites, in the structure's order.", "The formation energy is relative to hcp Tl, antiferromagnetic bcc Cr and orthorhombic S₈.", "Our list of phases has no other structure of this formula, so none was compared.", "r²SCAN can choose the wrong magnetic order, or give one to a crystal that really has none."], "caution": "Some of these results are doubtful; see the notes after them.", "values": {"formation_energy_eV_per_atom": -0.988, "energy_above_hull_meV_per_atom": 0, "cohesive_energy_eV_per_atom": 4.02, "band_gap_eV": 0.79, "gap_is_direct": false, "least_direct_gap_eV": 1.05, "density_g_per_cm3": 5.0, "volume_Å3_per_atom": 19.2, "magnetic_order": "ferrimagnetic", "kind_of_order_is_decided_in_this_method": false, "net_moment_μB_per_formula_unit": 0.0, "formation_energy_with_spin_orbit_eV_per_atom": -0.97, "band_gap_with_spin_orbit_eV": 0.74, "dimensions_of_bonding": 3, "is_polar": false, "nearest_neighbours_Å": {"Cr–S": 2.36, "Tl–S": 3.15}, "neighbours": {"Tl": "8 S at 3.15 to 3.58 Å and 2 Tl at 3.50 Å", "Cr1 and Cr2": "6 S at 2.38 to 2.44 Å [CrS₆ octahedron, angles 85 to 95°]", "Cr3 and Cr4": "6 S at 2.36 to 2.52 Å and 1 Cr at 2.91 Å [CrS₆ octahedron, angles 84 to 96°]", "S1": "5 Cr (1 at 2.42, 2 at 2.46 and 2 at 2.52 Å)", "S2": "3 Cr (2 at 2.36 and 1 at 2.44 Å) and 3 Tl (1 at 3.57 and 2 at 3.58 Å)", "S3": "3 Cr (1 at 2.36 and 2 at 2.38 Å) and 2 Tl at 3.20 Å", "S4": "3 Cr (1 at 2.38 and 2 at 2.41 Å) and 2 Tl at 3.15 Å", "S5": "4 Cr (2 at 2.38, 1 at 2.41 and 1 at 2.42 Å) and 1 Tl at 3.43 Å"}, "shortest_distances_of_other_pairs_Å": {"Tl–Cr": 3.92}, "lowest_mixture_of_other_formulas": [{"formula": "TlCr5S8", "space_group": "C2/m", "share_of_atoms": 0.933, "formation_energy_eV_per_atom": -1.015, "structure_is_from": "the Materials Project"}, {"formula": "Tl2S", "space_group": "P3", "share_of_atoms": 0.067, "formation_energy_eV_per_atom": -0.436, "structure_is_from": "the Materials Project"}], "energy_above_that_mixture_meV_per_atom": -12}, "structure": {"cell": {"a": 19.435, "b": 3.501, "c": 12.006, "beta": 122.22}, "sites": [["Tl", "4i", 0.2372, 0, 0.3238], ["Cr", "2a", 0, 0, 0], ["Cr", "2c", 0, 0, 0.5], ["Cr", "4i", 0.3364, 0, 0.1122], ["Cr", "4i", 0.4866, 0, 0.7273], ["S", "4i", 0.0763, 0, 0.8933], ["S", "4i", 0.0911, 0, 0.4179], ["S", "4i", 0.2443, 0, 0.8818], ["S", "4i", 0.4204, 0, 0.8462], ["S", "4i", 0.422, 0, 0.3505]], "relaxed_in": "r²SCAN", "before_relaxation": {"source": "a calculated one from the Materials Project", "space_group": "C2/m", "cell": {"a": 19.517, "b": 3.503, "c": 12.093, "beta": 122.4}, "sites": [["Tl", "4i", 0.2376, 0, 0.3218], ["Cr", "2a", 0, 0, 0], ["Cr", "2c", 0, 0, 0.5], ["Cr", "4i", 0.3356, 0, 0.1112], ["Cr", "4i", 0.4821, 0, 0.7268], ["S", "4i", 0.0755, 0, 0.8924], ["S", "4i", 0.0916, 0, 0.4199], ["S", "4i", 0.244, 0, 0.8815], ["S", "4i", 0.4187, 0, 0.8479], ["S", "4i", 0.4255, 0, 0.3481]]}}, "notes_on_the_results": {"notes": ["Through its 8 S, Tl shares faces with 2 Tl and 1 Cr, edges with 2 Tl and 6 Cr, and corners with 10 Cr. Through its 6 S, each Cr shares faces with 0 to 1 Tl and 0 to 1 Cr, edges with 0 to 4 Tl and 4 to 6 Cr, and corners with 2 to 4 Tl and 2 to 6 Cr (Cr–S–Cr 130 to 132°).", "The relaxed crystal is itself among the listed phases, one from the Materials Project, and the Materials Project or the COD lists a sample in its space group.", "The magnetic order is undecided, since the lowest states are too close to rank with confidence.", "Against the structure on which the magnetic orders were first compared, the lowest one's relaxation shifts atoms by up to 0.09 Å.", "The band gap runs from the top of the valence bands at the zone-boundary point k = (1, 0, −0.5) in the spin of the positive moments to the bottom of the conduction bands at the zone-boundary point k = (0.5, 0.5, −0.5) in the other. The least direct gap within one spin lies at a point near k = (1, 0.09, −0.5). Here k is in the reciprocal axes of the conventional cell.", "Without a U, the gap in r²SCAN of a compound with moments on an open d shell can be several times too narrow."]}, "run_times": {"relaxation_and_ground_state": ["Our DFT code, r²SCAN single point, 40 runs: from 16 s (18 atoms, 81 k-points, light settings) to 2.4 min (36 atoms, 40 k-points, spin-polarised, light settings) on 4 vCPUs, summing to 32 min.", "Our DFT code, r²SCAN single point (36 atoms, 40 k-points, spin-polarised, light settings): 23 s on 16 vCPUs (AMD EPYC).", "Our DFT code, r²SCAN relaxation, 2 runs (18 atoms, spin-polarised): 3 s (135 k-points, 2 steps) and 4 s (81 k-points, 6 steps) on one H100 GPU.", "Our DFT code, r²SCAN relaxation (18 atoms, 81 k-points, spin-polarised, 8 steps): 3.4 min on 4 vCPUs (Intel Xeon Platinum 8175M).", "Our DFT code, r²SCAN relaxation, 4 runs (spin-polarised): from 16 s (18 atoms, 144 k-points, 2 steps) to 52 s (36 atoms, 36 k-points, 7 steps) on 16 vCPUs, summing to 2.1 min.", "Our DFT code, r²SCAN single point with band energies, 2 runs (18 atoms, spin-polarised): 14 s (40 k-points, bands at 20 k-points) and 32 s (144 k-points, bands at 142 k-points) on 16 vCPUs (AMD EPYC).", "Our DFT code, r²SCAN single point with band energies, 2 runs (18 atoms, 144 k-points, spin-polarised): 36 s (bands at 15 k-points) and 99 s (bands at 62 k-points) on 4 vCPUs.", "Our DFT code, r²SCAN+SOC single point with band energies (18 atoms, 40 k-points, bands at 20 k-points): 40 min on 4 vCPUs (AMD EPYC 7571).", "Together these used 6.0 vCPU-hours and 8 s of an H100."]}}